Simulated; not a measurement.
{"material": "Cu(001) on TiSi(210) (FeB structure)", "family": "metal films on ceramics with which they would react", "design": {"metal": "Cu(001)", "substrate": "TiSi(210)"}, "interface": "Cu(001) on TiSi(210) (FeB structure)", "metal_structure": "fcc", "model": "A clean film on a clean face, at 0 K. It is strained to a common cell with at least six of its atoms to a layer, and never to a smaller one or a multiple of that, even where the two lattices match, so it usually meets the face at many different sites. The work of adhesion is the work to part them, or twice the metal's surface energy if that is less. The contact angle follows from it by the Young–Dupré equation.", "method": "r²SCAN+rVV10 with PAW at 450 eV, in the DFT code. The learned potential PET-MAD searched for the face's reconstruction and the film's placing, and DFT relaxed the lowest that it found, with the ceramic's lower half held and the film's outer layers rigid. There is no dipole correction. Each material's crystal and surface energy, and an insulator's band edges, were calculated once beforehand, and aren't among this design's timed runs.", "check_against_measurements": {"summary": "This method failed its check. On 45 pairs that would react, changes in the work of adhesion were 1.3 J/m² from those of liquid drops, mostly read at second hand, where 0.45 was allowed and predicting none gives 0.94. Under half of the large changes had the right sign. The drops' works were divided by 0.78, for temperature. A real drop lies on the products of its reaction, while this film lies on the unreacted crystal. The angle was not scored, and the height and any barrier are unchecked.", "properties": {}}, "work_of_adhesion_J_per_m2": 3.19, "work_to_part_J_per_m2": 3.19, "work_to_part_before_sides_relax_J_per_m2": 3.46, "work_to_part_by_PET_MAD_J_per_m2": 2.8, "given_back_as_sides_relax_J_per_m2": {"film": 0.19, "ceramic": 0.08}, "contact_angle_degrees": 55, "metal_surface_energy_J_per_m2": 2.02, "ceramic_surface_energy_mean_of_both_faces_J_per_m2": 1.82, "first_layer_above_highest_ceramic_atom_angstrom": 1.65, "first_layer_to_nearest_ceramic_atom": {"Cu–Si": {"least_angstrom": 2.34, "mean_angstrom": 2.41, "film_atoms": 8, "film_atoms_near_the_least": 8, "near_means_within_angstrom": 0.35}, "Cu–Ti": {"least_angstrom": 2.57, "mean_angstrom": 2.74, "film_atoms": 8, "film_atoms_near_the_least": 6, "near_means_within_angstrom": 0.35}}, "in_the_top_angstrom_of_a_cell_of_the_bare_face": "4 Si and 4 Ti", "area_angstrom2": 48.5, "film_principal_strains": [-0.0107, -0.0335], "angle_as_laid_between_film_shortest_in_plane_bond_and_face_shortest_repeat_degrees": 0.0, "k_mesh": [5, 3, 1], "crystals": ["TiSi is indexed in Pnma, with a = 6.490 Å, b = 3.627 Å, c = 4.982 Å, as DFT relaxed it. It started from the Materials Project's entry mp-7092, which PET-MAD relaxed first."], "structure_relaxed_by_PET_MAD": {"cell_angstrom": [[0.0, 4.982, 0.0], [-9.734, 0.0, 0.0], [0.0, 0.0, 26.559]], "elements": ["Si", "Si", "Ti", "Ti", "Ti", "Ti", "Si", "Si", "Si", "Si", "Ti", "Ti", "Ti", "Ti", "Si", "Si", "Si", "Si", "Ti", "Ti", "Ti", "Ti", "Si", "Si", "Si", "Si", "Ti", "Ti", "Ti", "Ti", "Si", "Si", "Cu", "Cu", "Cu", "Cu", "Cu", "Cu", "Cu", "Cu", "Cu", "Cu", "Cu", "Cu", "Cu", "Cu", "Cu", "Cu", "Cu", "Cu", "Cu", "Cu", "Cu", "Cu", "Cu", "Cu", "Cu", "Cu", "Cu", "Cu", "Cu", "Cu", "Cu", "Cu"], "positions_angstrom": [[-8.055, 0.749, 5.5], [-3.188, 1.74, 5.5], [-5.55, 0.601, 5.908], [-0.683, 1.888, 5.908], [-7.527, 3.137, 6.324], [-2.659, 4.334, 6.324], [-0.09, 4.316, 6.177], [-4.957, 3.154, 6.176], [-1.02, 0.675, 8.049], [-5.888, 1.815, 8.049], [-3.328, 1.853, 8.169], [-8.194, 0.637, 8.169], [-0.454, 3.131, 8.676], [-5.322, 4.342, 8.676], [-2.758, 4.26, 8.822], [-7.625, 3.213, 8.822], [-8.539, 1.748, 10.465], [-3.672, 0.746, 10.465], [-5.987, 1.868, 10.631], [-1.12, 0.622, 10.63], [-3.088, 3.135, 11.167], [-7.957, 4.338, 11.165], [-5.4, 4.3, 11.21], [-0.533, 3.175, 11.209], [-1.402, 1.807, 13.0], [-6.269, 0.687, 13.003], [-8.566, 1.923, 13.018], [-3.7, 0.569, 13.02], [-5.756, 3.106, 13.368], [-0.89, 4.369, 13.368], [-3.244, 3.098, 13.824], [-8.112, 4.377, 13.821], [-6.884, 0.99, 15.361], [-4.529, 1.728, 15.424], [-2.011, 1.508, 15.357], [-9.396, 0.756, 15.425], [-6.945, 3.45, 15.637], [-4.578, 4.243, 15.466], [-2.075, 4.029, 15.638], [-9.446, 3.223, 15.458], [-8.202, 2.215, 17.361], [-5.742, 2.479, 17.447], [-3.321, 2.72, 17.383], [-0.905, 2.474, 17.422], [-8.191, -0.233, 17.384], [-5.775, 0.021, 17.423], [-3.336, 0.271, 17.366], [-0.875, 0.015, 17.45], [-6.977, 1.246, 19.279], [-4.544, 1.246, 19.279], [-2.11, 1.246, 19.279], [-9.411, 1.246, 19.279], [-6.977, 3.737, 19.279], [-4.544, 3.737, 19.279], [-2.11, 3.737, 19.279], [-9.411, 3.737, 19.279], [-8.194, 2.492, 21.059], [-5.76, 2.492, 21.059], [-3.327, 2.492, 21.059], [-0.893, 2.492, 21.059], [-8.194, 0.001, 21.059], [-5.76, 0.001, 21.059], [-3.327, 0.001, 21.059], [-0.893, 0.001, 21.059]]}, "structure_relaxed_by_DFT": {"cell_angstrom": [[0.0, 4.982, 0.0], [-9.734, 0.0, 0.0], [0.0, 0.0, 26.559]], "elements": ["Si", "Si", "Ti", "Ti", "Ti", "Ti", "Si", "Si", "Si", "Si", "Ti", "Ti", "Ti", "Ti", "Si", "Si", "Si", "Si", "Ti", "Ti", "Ti", "Ti", "Si", "Si", "Si", "Si", "Ti", "Ti", "Ti", "Ti", "Si", "Si", "Cu", "Cu", "Cu", "Cu", "Cu", "Cu", "Cu", "Cu", "Cu", "Cu", "Cu", "Cu", "Cu", "Cu", "Cu", "Cu", "Cu", "Cu", "Cu", "Cu", "Cu", "Cu", "Cu", "Cu", "Cu", "Cu", "Cu", "Cu", "Cu", "Cu", "Cu", "Cu"], "positions_angstrom": [[-8.055, 0.749, 5.5], [-3.188, 1.74, 5.5], [-5.55, 0.601, 5.908], [-0.683, 1.888, 5.908], [-7.527, 3.137, 6.324], [-2.659, 4.334, 6.324], [-0.09, 4.316, 6.177], [-4.957, 3.154, 6.176], [-1.02, 0.675, 8.049], [-5.888, 1.815, 8.049], [-3.328, 1.853, 8.169], [-8.194, 0.637, 8.169], [-0.454, 3.131, 8.676], [-5.322, 4.342, 8.676], [-2.758, 4.26, 8.822], [-7.625, 3.213, 8.822], [-8.551, 1.751, 10.46], [-3.684, 0.739, 10.461], [-5.998, 1.87, 10.629], [-1.131, 0.621, 10.629], [-3.112, 3.131, 11.147], [-7.979, 4.342, 11.147], [-5.416, 4.302, 11.208], [-0.549, 3.17, 11.208], [-1.448, 1.796, 12.973], [-6.316, 0.694, 12.973], [-8.62, 1.921, 13.014], [-3.753, 0.569, 13.014], [-5.808, 3.112, 13.349], [-0.941, 4.361, 13.349], [-3.288, 3.096, 13.787], [-8.156, 4.376, 13.787], [-6.926, 1.016, 15.303], [-4.562, 1.715, 15.389], [-2.059, 1.475, 15.304], [-9.43, 0.774, 15.389], [-6.99, 3.472, 15.607], [-4.614, 4.234, 15.433], [-2.122, 4.001, 15.608], [-9.482, 3.236, 15.432], [-8.226, 2.24, 17.319], [-5.762, 2.493, 17.385], [-3.344, 2.688, 17.338], [-0.932, 2.459, 17.36], [-8.212, -0.198, 17.338], [-5.799, 0.033, 17.36], [-3.359, 0.251, 17.319], [-0.895, -0.0, 17.385], [-6.991, 1.246, 19.204], [-4.557, 1.246, 19.204], [-2.123, 1.246, 19.204], [-9.424, 1.246, 19.204], [-6.991, 3.737, 19.204], [-4.557, 3.737, 19.204], [-2.123, 3.737, 19.204], [-9.424, 3.737, 19.204], [-8.207, 2.492, 20.985], [-5.774, 2.492, 20.985], [-3.34, 2.492, 20.985], [-0.907, 2.492, 20.985], [-8.207, 0.001, 20.985], [-5.774, 0.001, 20.985], [-3.34, 0.001, 20.985], [-0.907, 0.001, 20.985]]}, "notes_on_the_results": {"warnings": ["By PET-MAD's energies of known phases, these two would react, by 0.05 eV an atom. This is their contact before any new phase has grown."]}, "run_times": ["search of a film's placings with PET-MAD (64 atoms): 54 s on 16 vCPUs (AMD EPYC).", "r²SCAN+rVV10 relaxation of a slab, 5 runs (32 to 64 atoms): 41 to 550 s each on 16 vCPUs (Intel Xeon)."]}